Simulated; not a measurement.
{"formula": "CaAu2GaGe", "space_group": "P4/nmm", "property": "electric field gradients and quadrupole couplings", "method": {"name": "r²SCAN", "program": "dft", "known_error": "These runs use's own PAW data, which differ from the ground state's."}, "notes": ["The gradients are for atoms at rest. Vzz is the tensor's principal value of largest size. A coupling is the size of eQVzz/h, for the isotope's tabulated quadrupole moment Q (Stone, IAEA, INDC(NDS)-0833, 2021). A site's number counts its element's sites in the structure's order.", "Spin–orbit coupling is left out, which can move the gradients at and beside Au. In our tests it moved some heavy elements' by next to nothing, and Bi's in Bi₂Se₃ by over half."], "caution": "Some of these results are doubtful; see the notes after them.", "structure": {"origin_choice": 2, "cell": {"a": 4.331, "c": 10.802}, "sites": [["Ca", "2c", 0.25, 0.25, 0.2432], ["Au", "2a", 0.75, 0.25, 0], ["Au", "2c", 0.25, 0.25, 0.6327], ["Ga", "2b", 0.75, 0.25, 0.5], ["Ge", "2c", 0.25, 0.25, 0.8635]], "relaxed_in": "r²SCAN", "starting_structure": "a calculated one from the Open Quantum Materials Database"}, "values": {"sites": {"Ca": {"Vzz_1e21_V_per_m2": 0.84, "asymmetry": 0.0, "isotope": "43Ca", "quadrupole_coupling_size_MHz": 0.83, "highest_NQR_line_MHz": 0.178}, "Au1": {"Vzz_1e21_V_per_m2": -2.76, "asymmetry": 0.0, "Vzz_axis": "along c", "isotope": "197Au", "quadrupole_coupling_size_MHz": 36.5, "highest_NQR_line_MHz": 18.3}, "Au2": {"Vzz_1e21_V_per_m2": -4.82, "asymmetry": 0.0, "Vzz_axis": "along c (towards a neighbouring Ge)", "isotope": "197Au", "quadrupole_coupling_size_MHz": 63.8, "highest_NQR_line_MHz": 31.9}, "Ga": {"Vzz_1e21_V_per_m2": -1.93, "asymmetry": 0.0, "isotope": "69Ga", "quadrupole_coupling_size_MHz": 7.97, "highest_NQR_line_MHz": 3.98}, "Ge": {"Vzz_1e21_V_per_m2": 0.95, "asymmetry": 0.0, "isotope": "73Ge", "quadrupole_coupling_size_MHz": 4.5, "highest_NQR_line_MHz": 0.75}}}, "ground_state": {"method": "r²SCAN", "program": "dft", "energy_above_hull_meV_per_atom": 20, "magnetic_order": "none"}, "notes_on_the_results": {"notes": ["At Au1, a coarser mesh of k-points changes the gradient by 8%.", "At Au2, a coarser mesh of k-points changes the gradient by 7%.", "By Löwdin's projections in the DFT code, Au1's d orbitals hold 9.61 electrons, and dxy + dx²−y² − (dxz + dyz)/2 − dz² is +0.03, with z along the axis of Vzz; Au2's d orbitals hold 9.55 electrons, and dxy + dx²−y² − (dxz + dyz)/2 − dz² is +0.01, with z along the axis of Vzz. These counts move charge from anions to cations, so they compare only between sites with like neighbours, and to about 0.03 electron. A positive imbalance makes Vzz more positive, but uneven p orbitals, which aren't counted, often outweigh it.", "The gradient at Au1 and Au2 is less sure than the known error says. Those of linear gold(I) were 11 to 38% too small, and those of square-planar gold(III) up to 1.9 mm/s off, most of all where the measured one is near zero.", "At Ca, Ga and Ge, a coarser mesh of k-points may change the gradient by up to a quarter, or by 0.04 × 10²¹ V/m² where it is small."]}, "run_times": {"this_property": ["r²SCAN single point with electric field gradients (10 atoms, 1,960 k-points): 78 s on 4 vCPUs (Intel Xeon).", "r²SCAN single point with electric field gradients on a coarser k-mesh as a check (10 atoms, 968 k-points): 72 s on 4 vCPUs (Intel Xeon).", "r²SCAN single point (10 atoms, 432 k-points): 29 s on 4 vCPUs (AMD EPYC).", "Together these used 12 vCPU-minutes."]}}